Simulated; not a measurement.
{"material": "amorphous Si₄₄Te₅₆", "nominal_atomic_percent": {"Si": 44.0, "Te": 56.0}, "how_its_cells_were_made": "A learned potential (a NEP) cooled 6 melts of about 100 atoms (starting temperature 1200 K) at 0.7 K/ps, under 0.3 GPa, and another, PET-MAD, annealed them. VASP, in r²SCAN+rVV10 without spin, then relaxed each glass's atoms and volume at 0 K. The melts were cooled under a load, which was chosen to bring six trial glasses near their measured densities. So fast a quench leaves more disorder than a real glass has, and the composition may really crystallise or unmix.", "cells": 6, "density": {"method": "The volume that VASP's r²SCAN+rVV10 gave after the learned potential's quench.", "known_error": "It was about 4% under the measured density in 32 chalcogenide glasses and films.", "g_per_cm3": 4.15}, "thermal_conductivity": {"method": "Calculated by the harmonic theory of Allen and Feldman, in r²SCAN+rVV10 without spin, by our plane-wave PAW DFT code. That relaxed each cell's atoms again at its volume, to 0.003 eV/Å, and found its force constants by perturbation theory, at 300 eV and Γ. They were interpolated to 4×4×4 wavevectors, with the long-ranged forces of the Born charges. A mode's diffusivity sums its couplings to the others by the heat flux, and we gave that sum's delta function a Gaussian's standard deviation of 0.4 to 0.42 meV, which is four spacings of the lower half of the modes. The modes have Bose–Einstein statistics, and the structure is frozen at every temperature. Anharmonicity, the long free paths of sound waves, any electrons' heat and a film's interfaces are left out.", "known_error": "It usually reads low, and it failed its check on changes. For about 35 chalcogenide glasses and films at room temperature, it gave a median of about 0.75 of the measured value, and 0.6 to 1.15 for eight in ten. Most bulk selenides read about 0.7, as did Ge₂Sb₂Te₅, the best-measured film, while one laboratory's films and two Te-rich glasses mostly read high. It followed the changes among bulk Ge–Ga–Se glasses, but among like tellurides it did worse than assuming none. Other temperatures are unchecked, and many such glasses soften or crystallise below 600 K.", "numerical_tests": "In tests on about ten chalcogenide cells, another k-point moved the value at 300 K by up to 4%, and the recommended 500 eV by about 1% at most. Leaving out the Born charges' forces lowered it by 2 to 6%. VASP's force constants, with our own sum, gave 7% more in one cell. Twice the atoms moved GeSe₂'s by −1 ± 3%.", "at_300_k_w_per_m_k": 0.129, "its_standard_error_over_the_cells": 0.004, "by_cell_at_300_k_w_per_m_k": {"1": 0.134, "2": 0.128, "3": 0.117, "4": 0.142, "5": 0.129, "6": 0.122}, "thermal_diffusivity_at_300_k_mm2_per_s": 0.115, "by_temperature_w_per_m_k": {"100 K": 0.112, "150 K": 0.12, "200 K": 0.124, "250 K": 0.127, "300 K": 0.129, "400 K": 0.13, "500 K": 0.131, "600 K": 0.132}}, "minimum_thermal_conductivity": {"method": "Cahill and Pohl's formula, for comparison, with the speeds of sound from Voigt's averages of VASP's r²SCAN+rVV10 elastic constants. For those a learned potential proposed how the ions follow a strain.", "known_error": "It reads high. For about 35 chalcogenides, the value at 300 K was a median 1.3 times the measured one, and 1.1 to 2.1 for eight in ten. Such cells' Young's moduli average about 14% under the measured ones, so the speeds are probably a little low.", "longitudinal_and_transverse_speeds_km_per_s": [2.64, 1.49], "at_300_k_w_per_m_k": 0.3, "at_high_temperature_w_per_m_k": 0.3}, "thermodynamics": {"method": "Our harmonic sums over the same r²SCAN+rVV10 modes of our DFT code, at constant volume.", "known_error": "They weren't checked against measurements. They leave out anharmonicity, expansion, the glass transition and the configurational entropy.", "heat_capacity_j_per_g_k": {"100 K": 0.179, "150 K": 0.218, "200 K": 0.243, "250 K": 0.259, "300 K": 0.269, "400 K": 0.281, "500 K": 0.286, "600 K": 0.29}, "vibrational_entropy_at_300_k_j_per_k_and_mole_of_atoms": 37.6, "zero_point_energy_mev_per_atom": 35.5}, "vibrations": {"method": "Our sums over the same harmonic r²SCAN+rVV10 modes and Allen–Feldman diffusivities of our DFT code, with the cells pooled. A participation ratio is 1 where all atoms share a mode's energy equally.", "known_error": "They weren't checked against measurements. In four cells of various glasses, VASP's wavenumbers agreed within about 5 cm⁻¹ (root mean square). So small a cell describes the lowest band poorly, and overstates a localised mode's participation ratio.", "columns": ["per cent of the modes", "their mean diffusivity in mm²/s", "per cent of the conductivity at 300 K", "their mean participation ratio at Γ", "per cent of the infrared intensity at Γ, by the Born charges of every cell"], "by_wavenumber_per_cm": {"0 to 50": [16.2, 0.282, 43.7, 0.27, 1.5], "50 to 100": [26.2, 0.15, 37.4, 0.32, 4.3], "100 to 150": [12.7, 0.058, 6.9, 0.22, 4.3], "150 to 200": [5.1, 0.025, 1.2, 0.14, 4.7], "200 to 250": [4.2, 0.032, 1.2, 0.14, 9.3], "250 to 300": [4.7, 0.021, 0.8, 0.11, 14.2], "300 to 350": [10.3, 0.06, 4.8, 0.13, 37.4], "350 to 400": [9.9, 0.045, 3.3, 0.12, 16.1], "400 to 450": [4.5, 0.01, 0.3, 0.08, 4.4], "450 to 500": [5.1, 0.012, 0.4, 0.07, 3.1], "500 to 550": [1.1, 0.003, 0.0, 0.04, 0.5], "550 to 600": [0.1, 0.0, 0.0, 0.03, 0.0]}}, "dielectric_response": {"method": "Perturbation theory in r²SCAN+rVV10 by our DFT code, on one shifted k-point, with the ions' part from the harmonic modes at Γ. One soft mode can dominate that part in a cell, so these are medians over every cell.", "known_error": "These weren't checked against measurements, and defect levels in a quenched cell's gap can inflate them. In 99 chalcogenide cells the electronic constant was a median 6% above that of a method in VASP, and the static one 9%. In cells 1, 2, 4, 5 and 6, the program warned that the k-points may be too few for this response.", "electronic_dielectric_constant": 9.49, "static_dielectric_constant": 12.4, "mean_born_charges_e": {"Si": 1.22, "Te": -0.96}}, "run_times": ["r²SCAN+rVV10 relaxation, perturbation theory with a field and Allen–Feldman sums in our DFT code, 6 runs (100 atoms): 633 to 955 s each on 16 vCPUs (AMD EPYC)."]}